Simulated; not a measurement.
{"formula": "Cs2SnS2", "space_group": "P2_1/c", "property": "electric field gradients and quadrupole couplings", "method": {"name": "r²SCAN+rVV10", "program": "dft", "known_error": "In our tests on 74 crystals, 83 quadrupole couplings of various elements lay typically 10% from the measured ones, and within 25% four times in five, though small ones can be far off."}, "notes": ["The gradients are for atoms at rest. Vzz is the tensor's principal value of largest size. A coupling is the size of eQVzz/h, for the isotope's tabulated quadrupole moment Q (Stone, IAEA, INDC(NDS)-0833, 2021). A site's number counts its element's sites in the structure's order.", "Spin–orbit coupling is left out, which can move the gradients at and beside Sn. In our tests it moved some heavy elements' by next to nothing, and Bi's in Bi₂Se₃ by over half.", "The remaining notes are on the crystal's structure and ground state.", "The gap in r²SCAN+rVV10 is typically 20 to 30% too narrow, by our tests."], "caution": "Some of these results are doubtful; see the notes after them.", "values": {"sites": {"Cs1": {"Vzz_1e21_V_per_m2": 5.26, "asymmetry": 0.61, "isotope": "133Cs", "quadrupole_coupling_size_MHz": 0.436, "highest_NQR_line_MHz": 0.09}, "Cs2": {"Vzz_1e21_V_per_m2": -7.38, "asymmetry": 0.99, "isotope": "133Cs", "quadrupole_coupling_size_MHz": 0.612, "highest_NQR_line_MHz": 0.117}, "Sn": {"Vzz_1e21_V_per_m2": -18.6, "asymmetry": 0.58}, "S1": {"Vzz_1e21_V_per_m2": 9.19, "asymmetry": 0.21, "Vzz_axis": "towards a neighbouring Sn", "isotope": "33S", "quadrupole_coupling_size_MHz": 15.4, "highest_NQR_line_MHz": 7.77}, "S2": {"Vzz_1e21_V_per_m2": -9.84, "asymmetry": 0.25, "Vzz_axis": "at 87° to its shortest bond (to Sn)", "isotope": "33S", "quadrupole_coupling_size_MHz": 16.5, "highest_NQR_line_MHz": 8.34}}}, "structure": {"cell": {"a": 9.967, "b": 8.734, "c": 9.061, "beta": 110.79}, "sites": [["Cs", "4e", 0.0553, 0.2127, 0.0373], ["Cs", "4e", 0.3148, 0.6266, 0.9736], ["Sn", "4e", 0.3514, 0.1222, 0.9017], ["S", "4e", 0.1416, 0.544, 0.2562], ["S", "4e", 0.4393, 0.5167, 0.6683]], "relaxed_in": "r²SCAN+rVV10", "starting_structure": "a calculated one from the Alexandria database"}, "ground_state": {"method": "r²SCAN+rVV10", "program": "dft", "energy_above_hull_meV_per_atom": 75, "magnetic_order": "none"}, "notes_on_the_results": {"notes": ["By Löwdin's projections, S1's p orbital along the axis of Vzz holds 1.40 electrons, and the two across it 1.66 each on average; S2's p orbital along the axis of Vzz holds 1.74 electrons, and the two across it 1.47 each on average. These counts move charge from anions to cations, so they compare only between sites with like neighbours, and to about 0.03 electron. In our tests such counts followed large changes of a gradient, but not always those of about 10%.", "Where the asymmetry is near 1, Vzz's sign and axis say little."]}, "run_times": {"this_property": ["r²SCAN+rVV10 single point with electric field gradients (20 atoms, 60 k-points): 29 s on 16 vCPUs (Intel Xeon).", "r²SCAN+rVV10 single point (20 atoms, 60 k-points): 32 s on 16 vCPUs (Intel Xeon).", "Together these used 16 vCPU-minutes."]}}